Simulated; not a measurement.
{"material": "amorphous Y₈₆La₈Al₆ oxide", "nominal_atomic_percent": {"Al": 2.4, "La": 3.2, "O": 60.0, "Y": 34.4}, "how_its_cells_were_made": "The learned potential PET-MAD-S 1.6 cooled 6 melts of about 100 atoms (starting temperature 3600 to 4100 K) at 79 to 760 K/ps, with its pressure corrected to DFT's, to 45% of their starting temperature, and then to 300 K in a few ps. VASP, in r²SCAN+rVV10 without spin, then relaxed each glass's atoms and volume at 0 K. Springs kept the hot anions from pairing. So fast a quench leaves more disorder than a real glass has, and the composition may really crystallise or unmix.", "remarks": ["Some of these results are doubtful; see the notes after them."], "cell": "Number 2 of 5. One cell's values scatter about the glass's.", "atoms_in_the_cell": {"Al": 3, "La": 3, "O": 60, "Y": 34}, "structure": {"method": "A learned potential's quench, last relaxed in r²SCAN+rVV10 by our DFT code.", "cubic_cell_side_angstrom": 11.358, "positions_angstrom": {"Al": [[4.46, 7.31, 5.12], [3.59, 10.74, 0.95], [3.71, 1.53, 6.46]], "La": [[9.01, 5.42, 8.43], [8.73, 1.74, 7.17], [5.83, 10.81, 9.41]], "O": [[9.52, 2.02, 9.33], [6.15, 8.02, 4.9], [2.67, 3.99, 3.76], [3.28, 6.94, 3.74], [1.7, 11.11, 3.66], [4.77, 2.61, 2.86], [2.09, 2.07, 5.78], [6.78, 4.76, 2.37], [4.98, 5.49, 5.02], [8.91, 8.32, 8.59], [5.22, 9.3, 7.72], [5.05, 5.14, 9.55], [1.02, 5.38, 5.43], [2.25, 4.54, 8.35], [3.17, 0.15, 7.48], [10.64, 8.13, 0.15], [7.78, 2.92, 4.83], [10.42, 10.74, 7.73], [6.71, 3.23, 10.81], [4.48, 3.09, 6.86], [10.59, 1.4, 0.46], [0.42, 7.68, 3.4], [9.56, 3.87, 1.01], [0.87, 10.79, 11.12], [1.73, 2.95, 10.66], [9.81, 10.63, 2.54], [4.31, 4.28, 0.7], [1.09, 9.42, 6.1], [8.25, 10.83, 10.81], [1.09, 5.37, 0.97], [9.28, 6.39, 2.39], [6.87, 6.39, 7.4], [3.27, 7.21, 10.67], [8.26, 6.18, 10.67], [3.84, 9.09, 5.25], [9.21, 8.46, 4.49], [7.85, 8.61, 1.57], [3.52, 10.22, 10.57], [10.47, 3.52, 6.94], [7.22, 1.63, 1.71], [7.13, 11.01, 3.86], [0.81, 1.17, 8.65], [7.52, 3.72, 7.74], [4.63, 0.84, 5.08], [5.34, 10.6, 1.13], [3.01, 0.99, 1.21], [7.81, 10.2, 6.33], [1.37, 8.71, 8.83], [9.96, 6.87, 6.79], [2.79, 9.3, 1.61], [0.75, 2.13, 2.82], [10.82, 4.52, 3.54], [10.79, 4.95, 9.81], [10.47, 1.05, 5.37], [8.21, 5.76, 4.77], [4.57, 1.52, 10.04], [3.75, 6.98, 6.83], [6.55, 1.05, 8.02], [6.13, 8.27, 10.28], [5.47, 6.77, 1.72]], "Y": [[10.03, 8.46, 2.29], [1.5, 5.71, 3.17], [10.49, 0.12, 9.85], [0.39, 3.22, 1.02], [0.8, 0.24, 6.59], [8.6, 2.24, 11.32], [6.38, 1.68, 3.84], [5.73, 10.23, 5.6], [1.55, 8.69, 10.95], [2.12, 9.03, 3.93], [6.75, 4.66, 5.92], [7.53, 10.77, 1.63], [7.22, 7.07, 3.1], [2.97, 4.86, 6.32], [2.87, 4.99, 10.49], [0.2, 3.13, 5.02], [9.18, 10.67, 4.72], [7.97, 8.02, 6.44], [4.56, 4.89, 2.87], [8.32, 8.44, 10.61], [0.39, 0.16, 1.9], [6.35, 5.29, 0.1], [0.44, 3.37, 8.72], [10.38, 6.41, 4.78], [2.84, 1.73, 3.52], [2.98, 9.18, 7.34], [10.26, 5.88, 0.33], [4.69, 8.31, 0.56], [5.22, 7.09, 8.58], [5.11, 2.22, 0.74], [2.45, 0.88, 10.04], [8.7, 4.17, 3.06], [5.68, 3.0, 8.76], [10.95, 8.64, 7.67]]}}, "density": {"method": "The volume that VASP's r²SCAN+rVV10 gave after the learned potential's quench.", "known_error": "It was 4% from the measured density (root mean square) in 45 oxide glasses and dense films.", "g_per_cm3": 5.08}, "thermal_conductivity": {"method": "Calculated by the harmonic theory of Allen and Feldman, in r²SCAN+rVV10 without spin, by our plane-wave PAW DFT code. That relaxed the cell's atoms again at its volume, to 0.003 eV/Å, and found its force constants by perturbation theory, at 500 eV and Γ. They were interpolated to 4×4×4 wavevectors, with the long-ranged forces of the Born charges. A mode's diffusivity sums its couplings to the others by the heat flux, and we gave that sum's delta function a Gaussian's standard deviation of 1 meV, which is four spacings of the lower half of the modes. The modes have Bose–Einstein statistics, and the structure is frozen at every temperature. Anharmonicity, the long free paths of sound waves, any electrons' heat and a film's interfaces are left out.", "known_error": "It usually reads low, and it failed its check on films. For about 55 bulk oxide glasses at room temperature, it gave a median 0.8 of the measured value, and 0.65 to 1.1 for eight in ten. About a quarter of those were measured as diffusivities, which we multiplied by our own heat capacities. For 19 oxide and nitride films the median was 0.8 too, but that range was 0.5 to 1.6, and it predicted the changes between one laboratory's films no better than assuming none. In–Zn and In–Ga–Zn oxides read 0.45 to 0.75, and no oxide of Hf or Zr could be checked. Other temperatures are nearly unchecked, and the cold values can be much lower still, as Si₃N₄'s was at 100 K.", "at_300_k_w_per_m_k": 0.859, "along_x_y_and_z_at_300_k_w_per_m_k": [0.866, 0.891, 0.819], "by_temperature_w_per_m_k": {"100 K": 0.462, "150 K": 0.629, "200 K": 0.738, "250 K": 0.81, "300 K": 0.859, "400 K": 0.915, "500 K": 0.946, "600 K": 0.963}}, "dielectric_response": {"method": "Perturbation theory in r²SCAN+rVV10 by our DFT code, on a shifted 2×2×2 mesh, with the ions' part from the harmonic modes at Γ. One soft mode can dominate that part in a cell.", "known_error": "These weren't themselves checked against measurements. In 356 oxide cells both constants were a median 2% above those of a method in VASP, whose static constant erred by about 25% against measured oxides. That one was 1.6 to 1.8 times too high for five of nine films with much La or Zr, and only 0.4 to 0.6 of the four highest measured constants, those of Nb₂O₅, SrTa₂O₆, LaLuO₃ and a bismuth borate.", "electronic_dielectric_constant": 3.86, "static_dielectric_constant": 18.0, "mean_born_charges_e": {"Al": 2.66, "La": 3.98, "O": -2.41, "Y": 3.67}}, "notes_on_the_results": {"remarks": ["2 of the 6 melts showed Bragg peaks at first, and ended amorphous only when cooled again, faster.", "1 of the 6 melts ended with crystallites or stacked layers, and is left out."]}, "run_times": ["r²SCAN+rVV10 relaxation, perturbation theory with a field and Allen–Feldman sums in our DFT code (100 atoms): 696 s on 16 vCPUs (AMD EPYC)."]}